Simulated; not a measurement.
{"formula": "CaBi2O4", "space_group": "Imma", "property": "Seebeck coefficient against doping and temperature", "of": {"carriers": "holes"}, "method": {"name": "Boltzmann equation at a constant relaxation time, on HSE06's bands with spin–orbit coupling, as our own script fitted them to its levels and r²SCAN's", "program": "The DFT code and BoltzTraP2 26.3.1", "known_error": "In our only tests with gaps over 1 eV in r²SCAN, on three oxides and TiCoSb, whose gaps reach 2.2 eV, it fell short of all 14 measured coefficients, typically by a third."}, "notes": ["Each mass is that of one parabolic band with as many holes and the same conductivity or Seebeck coefficient.", "The values without an axis are for grains of all orientations side by side.", "While one sign of carrier conducts, the coefficient depends on how the relaxation time changes with energy, and not on its length. The second set of values has scattering in proportion to the density of states, which in doped crystals missed measurements by more, nearly always falling short, and sometimes had the wrong sign.", "The highest power factor is sought among the dopings of 10¹⁷ to 10²¹ per cm³ that give the coefficient the carriers' own sign, and leave the Fermi level within 0.5 eV of the gap.", "Doping only moves the Fermi level in the static crystal's bands, which is crude at 10²¹ per cm³. Phonon drag and polarons are left out, and whether the crystal can be so doped or so heated isn't calculated.", "The remaining notes are on the crystal's structure and ground state.", "The gap in r²SCAN is typically 20 to 30% too narrow, by our tests.", "With spin–orbit coupling a gap in r²SCAN is usually too narrow, so it needn't be nearer the real one than the gap without."], "values": {"net_doping_per_cm3": [1e+18, 1e+19, 1e+20, 1e+21], "seebeck_coefficient_microvolt_per_K": {"300 K": [612, 414, 223, 69], "600 K": [695, 497, 301, 118], "900 K": [736, 537, 340, 147]}, "seebeck_coefficient_with_scattering_by_density_of_states_microvolt_per_K": {"300 K": [558, 361, 174, 57], "600 K": [655, 457, 263, 97], "900 K": [704, 506, 310, 125]}, "seebeck_coefficient_by_axis_microvolt_per_K": {"a": {"300 K": [612, 415, 223, 66], "600 K": [690, 492, 295, 105], "900 K": [722, 523, 325, 126]}, "b": {"300 K": [628, 431, 240, 82], "600 K": [718, 520, 323, 139], "900 K": [760, 562, 364, 169]}, "c": {"300 K": [572, 374, 179, 7], "600 K": [635, 437, 239, 59], "900 K": [686, 488, 291, 120]}}, "conductivity_over_relaxation_time_1e18_per_ohm_m_s": {"300 K": [0.018, 0.18, 1.7, 15], "600 K": [0.016, 0.16, 1.5, 14], "900 K": [0.014, 0.14, 1.4, 13]}, "conductivity_over_relaxation_time_by_axis_1e18_per_ohm_m_s": {"a": {"300 K": [0.027, 0.27, 2.7, 23], "600 K": [0.024, 0.24, 2.3, 20], "900 K": [0.02, 0.2, 2.0, 18]}, "b": {"300 K": [0.018, 0.18, 1.8, 19], "600 K": [0.018, 0.18, 1.8, 19], "900 K": [0.019, 0.19, 1.9, 19]}, "c": {"300 K": [0.0083, 0.082, 0.75, 2.8], "600 K": [0.0048, 0.048, 0.45, 2.4], "900 K": [0.0033, 0.033, 0.31, 2.1]}}, "undoped_seebeck_coefficient_microvolt_per_K": {"900 K": -130}, "undoped_seebeck_coefficient_with_scattering_by_density_of_states_microvolt_per_K": {"900 K": -356}, "undoped_seebeck_coefficient_by_axis_microvolt_per_K": {"a": {"900 K": 179}, "b": {"900 K": 30}, "c": {"900 K": -877}}, "undoped_conductivity_over_relaxation_time_1e18_per_ohm_m_s": {"900 K": 5.4e-05}, "undoped_conductivity_over_relaxation_time_by_axis_1e18_per_ohm_m_s": {"a": {"900 K": 6e-05}, "b": {"900 K": 6.3e-05}, "c": {"900 K": 3.8e-05}}, "undoped_carriers_of_each_sign_per_cm3": {"900 K": 1700000000000000.0}, "fermi_level_below_the_valence_band_top_eV": {"300 K": [-0.12, -0.06, 0.01, 0.13], "600 K": [-0.3, -0.18, -0.05, 0.11], "900 K": [-0.49, -0.31, -0.13, 0.09]}, "conductivity_mass_in_electron_masses": {"300 K": [1.6, 1.6, 1.6, 1.9], "600 K": [1.8, 1.8, 1.8, 2.0], "900 K": [2.0, 2.0, 2.0, 2.2]}, "seebeck_mass_in_electron_masses": {"300 K": [2.5, 2.5, 2.5, 2.4], "600 K": [2.4, 2.4, 2.4, 2.2], "900 K": [2.2, 2.2, 2.2, 2.0]}, "highest_power_factor_over_relaxation_time_1e10_W_per_m_K2_s": {"300 K": 10, "600 K": 21, "900 K": 28}, "doping_at_that_power_factor_per_cm3": {"300 K": 3e+20, "600 K": 5e+20, "900 K": 7e+20}, "seebeck_coefficient_at_that_power_factor_microvolt_per_K": {"300 K": 149, "600 K": 167, "900 K": 175}, "gap_of_these_bands_eV": 1.94}, "structure": {"cell": {"a": 6.867, "b": 7.062, "c": 9.791}, "sites": [["Ca", "4a", 0, 0, 0], ["Bi", "4c", 0.25, 0.25, 0.25], ["Bi", "4e", 0, 0.25, 0.6255], ["O", "8h", 0, 0.0168, 0.241], ["O", "8i", 0.2365, 0.25, 0.0076]], "relaxed_in": "r²SCAN", "starting_structure": "a calculated one from the Alexandria database"}, "ground_state": {"method": "r²SCAN", "program": "dft", "energy_above_hull_meV_per_atom": 119, "magnetic_order": "none"}, "notes_on_the_results": {"notes": ["The bands are r²SCAN's, corrected by a fit to HSE06's own levels at 36 k-points. Near the edges the fit misses a point that is left out of it by about 3 meV, on average.", "The bands have a gap of 1.94 eV, against a gap of 1.50 eV in r²SCAN with spin–orbit coupling.", "Within 0.3 eV of their top, the valence bands have maxima at a point near k = (0.46, 0, 0.01) (2 valleys). Here k is in the reciprocal axes of the conventional cell. Valleys with a barrier of under 15 meV between them count as one. Where two bands cross, the interpolation can make the crossing look like a valley.", "The sums count the calculated bands' states within 1.2 eV of the band edges, with BoltzTraP2's limit on the Fermi function's argument (fd._FD_XMAX) set to 60. For the second set, our script finds the mean squared velocity at each energy in bins of 0.005 meV, on up to eight randomly shifted k-meshes.", "BoltzTraP2 interpolated the bands from 168 k-points that symmetry leaves distinct, and misses further points near the edges by about 1 meV. As a check, the sums were repeated with those further points in the interpolation, with other random shifts. That changes the given tables of Seebeck coefficients and conductivities by 2% or less, with a coefficient's size taken as at least 86 μV/K and at most 500.", "The undoped values hang on the gap, and the coefficient above all on the assumption that electrons and holes have the same relaxation time. At 900 K they hold only for a perfect crystal, since a real one's defects can outnumber so few carriers. At 300 and 600 K so few carriers cross the gap that they aren't given.", "The remaining notes are on the crystal's structure and ground state.", "The crystal lies 119 meV per atom above another structure of this formula, one from the Materials Project in space group C2/c."]}, "run_times": {"this_property": ["r²SCAN+SOC single point with band energies, 6 runs (14 atoms, 48 k-points): from 13 s (bands at 6 k-points) to 65 s (bands at 74 k-points) on 16 vCPUs (Intel Xeon), summing to 2.9 min.", "Gaussian-process model of a hybrid's correction to the bands, 3 runs: 1 s each on 4 vCPUs (AMD EPYC), summing to 3 s.", "HSE06+SOC single point with band energies, 2 runs (14 atoms, 16 k-points, light settings): 98 s (bands at 12 k-points) and 2.1 min (bands at 18 k-points) on 16 vCPUs (Intel Xeon).", "BoltzTraP2, band interpolation and Boltzmann transport, 2 runs (14 atoms, 7 bands): 14 s (168 irreducible k-points) and 16 s (208 irreducible k-points) on 4 vCPUs (Intel Xeon).", "BoltzTraP2, band interpolation and search for valleys (14 atoms, 7 bands, 168 irreducible k-points): 3 s on 4 vCPUs (AMD EPYC).", "Together these used 1.8 vCPU-hours."]}}